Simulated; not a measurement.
{"subject": "Segregation of C to the coincidence interface of Rh(111) with β-Si3N4(0001)", "series": ["Guests at the coincidence interface of Rh(111) with β-Si3N4(0001), in which the guest changes", "C at the interfaces of Rh (fcc), in which the other material or the faces that meet changes"], "method": "Plane-wave PAW r²SCAN, at a cutoff of 510 eV, with no spin–orbit coupling, zero-point energy or entropy. The periodic cell has 293 sites and one guest for every 1.56 nm² of the interface, 13.4 Å from its images. Its size is fixed, and its second interface, whose atoms are held, is 10.7 Å away across the Rh. The learned potential PET-MAD proposed forms at the interface from 84 starts. r²SCAN relaxed 7 of those forms, mostly the likeliest to be lowest. The perfect crystal, in a cell of 108 sites, was searched likewise. The starts had the guest both on sites and in holes, and an atom that it replaces goes to the perfect crystal. A guest beside a vacancy wasn't tried, and a large one may lie lower there. Nor was it tried on the sites of the Si3N4 or inside that, where it may lie lower. Relaxations ran to 0.015 eV/Å, looser than the program's default, on 2 k-points with a Gaussian smearing of 0.25 eV. Each energy is a single point on 19 k-points, at a smearing of 0.15 eV, with a search for lower electronic states, extrapolated to no smearing. In those the program solves a few k-points and interpolates to the rest, which isn't its default, and the search's trials take a coarser mesh. The other cells' meshes are about as dense. The other methods are such single points on r²SCAN's lowest structures, scaled to their own volume of Rh: PBEsol (480 eV, lengths × 0.9943) and RPBE (480 eV, lengths × 1.0142). Neighbours are an element's atoms up to 1.25 times as far as its nearest. A segregation energy is a form's energy less that of the guest's lowest form in the perfect crystal, so a negative one means that the interface binds it. Whether the guest would dissolve or precipitate isn't tested.", "known_errors": "In our tests on 6 cases at interfaces, twice the area moved the lowest segregation energy by 0.04 eV on average (8% of the mean size, and at most 0.11 eV), and the change in the work of separation by 0.07 eV on average (8% of the mean size, and at most 0.18 eV). Harder searches on other potentials found a form over 0.05 eV lower, in the bulk or at the interface, in none of 20 random cases, and on the faces in 4 of 20. None of those tests had a compound wire or SiO2. ", "lab_check": "Too few measurements could be compared to pass or fail our segregation energies at interfaces. Against the only one, a loosely measured enthalpy at Al's interface with Al₂O₃, r²SCAN bound the guest too weakly, by 57% of the measured size.", "clean_interface": {"method": "r²SCAN", "surface_cells_of_wire_and_partner": [25, 3], "angle_between_their_shortest_lattice_vectors_deg": 30.0, "wire_strain_percent": 0, "partner_principal_strains_percent": [2.0, 2.0], "wire_thickness_A": 10.7, "partner_thickness_A": 12.0, "wire_atoms_in_a_full_layer": 25, "wire_atoms_added_at_the_interface": 0, "wires_outer_layers": [{"atoms": 25, "spacing_from_the_partners_first_layer_A": 1.95}], "pairs_across_the_interface": {"Rh-N": {"shortest_A": 2.08, "within_2.56_A": {"pairs_per_nm2": 11.5, "mean_A": 2.2}}, "Rh-Si": {"shortest_A": 2.26, "within_3.04_A": {"pairs_per_nm2": 19.2, "mean_A": 2.67}}}, "work_of_separation_J_m2": 2.5, "work_of_parting_one_layer_within_the_wire_J_m2": 3.88, "found_by": "learned potentials' searches over translations and the number of the wire's atoms, with the lowest forms relaxed in r²SCAN. The orientation and termination were chosen, and the interface was kept sharp."}, "in_the_perfect_crystal": [{"form": "interstitial", "r²SCAN": {"nearest_site_of_the_clean_cell_A": 1.9, "guest_to_neighbours_A": {"Rh": [2.0, 2.0, 2.0, 2.0, 2.0, 2.0]}, "guest_Voronoi_volume_A3": 8.0, "largest_move_of_the_host_A": 0.1, "guest_Bader_charge_e": -0.59, "guest_Hirshfeld_moment_muB": 0.0}, "PBEsol": {"guest_Hirshfeld_moment_muB": 0.0}, "RPBE": {"guest_Hirshfeld_moment_muB": 0.0}}, {"form": "off its site, with one Rh site left empty 1.9 Å away", "r²SCAN": {"site_without_the_guest": {"neighbours": "12 Rh at a mean 2.69 Å", "Voronoi_volume_A3": 13.7}, "guest_off_that_site_A": 1.86, "guest_to_neighbours_A": {"Rh": [1.96, 1.96, 1.96, 1.96, 2.0]}, "guest_Voronoi_volume_A3": 10.8, "largest_move_of_the_host_A": 0.08, "guest_Bader_charge_e": -0.52, "guest_Hirshfeld_moment_muB": 0.0, "above_the_lowest_eV": 1.32}}], "at_the_interface": [{"form": "interstitial, on the plane", "such_places_per_nm2": 1.92, "r²SCAN": {"nearest_site_of_the_clean_cell_A": 1.24, "guest_to_neighbours_A": {"N": [1.34]}, "guest_Voronoi_volume_A3": 9.3, "largest_move_of_the_host_A": 0.32, "guest_Bader_charge_e": 0.27, "guest_Hirshfeld_moment_muB": 0.0, "segregation_energy_eV": -0.89}, "PBEsol": {"guest_Hirshfeld_moment_muB": 0.0}, "RPBE": {"guest_Hirshfeld_moment_muB": 0.0}}, {"form": "interstitial, 2.0 Å from the plane", "such_places_per_nm2": 1.92, "r²SCAN": {"nearest_site_of_the_clean_cell_A": 1.86, "guest_to_neighbours_A": {"Rh": [1.96, 2.0, 2.0, 2.02, 2.04, 2.06]}, "guest_Voronoi_volume_A3": 8.2, "largest_move_of_the_host_A": 0.18, "guest_Bader_charge_e": -0.63, "guest_Hirshfeld_moment_muB": 0.0, "segregation_energy_eV": -0.52}}, {"form": "interstitial, 1.9 Å from the plane", "such_places_per_nm2": 0.64, "r²SCAN": {"nearest_site_of_the_clean_cell_A": 1.87, "guest_to_neighbours_A": {"Rh": [1.98, 1.99, 1.99, 2.05, 2.06, 2.06]}, "guest_Voronoi_volume_A3": 8.3, "largest_move_of_the_host_A": 0.12, "guest_Bader_charge_e": -0.65, "guest_Hirshfeld_moment_muB": 0.0, "segregation_energy_eV": -0.52}}, {"form": "interstitial, on the plane", "such_places_per_nm2": 1.92, "r²SCAN": {"nearest_site_of_the_clean_cell_A": 1.36, "guest_to_neighbours_A": {"N": [1.34]}, "guest_Voronoi_volume_A3": 9.1, "largest_move_of_the_host_A": 0.41, "guest_Bader_charge_e": 0.23, "guest_Hirshfeld_moment_muB": 0.0, "segregation_energy_eV": -0.49}}, {"form": "interstitial, 2.0 Å from the plane", "such_places_per_nm2": 1.92, "r²SCAN": {"nearest_site_of_the_clean_cell_A": 1.71, "guest_to_neighbours_A": {"Rh": [1.95, 1.96, 2.02, 2.04, 2.07, 2.13]}, "guest_Voronoi_volume_A3": 8.4, "largest_move_of_the_host_A": 0.43, "guest_Bader_charge_e": -0.55, "guest_Hirshfeld_moment_muB": 0.0, "segregation_energy_eV": -0.29}}, {"form": "interstitial, 2.0 Å from the plane", "such_places_per_nm2": 1.92, "r²SCAN": {"nearest_site_of_the_clean_cell_A": 1.81, "guest_to_neighbours_A": {"Rh": [1.96, 1.98, 1.99, 1.99, 2.02, 2.07]}, "guest_Voronoi_volume_A3": 8.1, "largest_move_of_the_host_A": 0.17, "guest_Bader_charge_e": -0.57, "guest_Hirshfeld_moment_muB": 0.0, "segregation_energy_eV": -0.29}}], "lowest_form": {"segregation_energy_eV": {"r²SCAN": -0.89, "PBEsol": -0.85, "RPBE": -0.86}, "agreement": "The methods agree on the sign. In r²SCAN, PBEsol and RPBE the interface binds the guest. They span 0.04 eV, or 4% of the largest."}, "cohesion": {"method": "The cell is parted between its two materials by 13 Å of vacuum, with a dipole correction, and relaxed. The change in the work of separation is the guest's energy on the faces less that in its lowest form at the interface (Rice and Wang's measure), so a positive one strengthens it and a negative one embrittles it. This is ideal brittle parting, with no plasticity, and it matters only as far as the guest gathers there. r²SCAN relaxed 4 of the potential's forms on the faces. The two materials stay joined at the cell's second interface.", "lab_check": "This sort missed its lab check, of the sign of a guest's effect on adhesion. With the guest in the lowest form that counted on either face, r²SCAN (in some cases r²SCAN+rVV10) had the right sign in 12 of 13 cases where it lowers a measured adhesion, and in 6 of 11 where it raises one (3 of 11 before we found values on oxides' faces unsound, and stopped counting them). With the guest kept on the wire's face those were 9 of 13 and 9 of 11. Most of the measurements are loose, and a bare face can be far more reactive than a real one.", "doubts": ["Some of these results are doubtful; see the notes after them."], "with_the_guest_on_the_face_of_the_wire": {"form": "added, 1.0 Å beyond the outermost plane of the face of Rh", "r²SCAN": {"guest_to_neighbours_A": {"Rh": [1.88, 1.88, 1.88]}, "largest_move_of_the_host_A": 0.11, "guest_Bader_charge_e": -0.42, "guest_Hirshfeld_moment_muB": 0.01, "change_in_work_function_eV": 0.08, "segregation_energy_eV": -0.8}, "PBEsol": {"guest_Hirshfeld_moment_muB": 0.0}, "RPBE": {"guest_Hirshfeld_moment_muB": 0.0}, "change_in_work_of_separation_eV_per_guest": {"r²SCAN": 0.09, "PBEsol": 0.17, "RPBE": 0.19}, "at_this_coverage": {"r²SCAN": {"J_m2": 0.01, "percent_of_the_clean_work": 0.4}}, "agreement": "The methods agree on the sign. In r²SCAN, PBEsol and RPBE it raises the work of separation of the interface. They span 0.10 eV, or 53% of the largest."}, "with_the_guest_on_the_face_of_the_other_material": {"form": "added, 0.4 Å beyond the outermost plane of the face of Si3N4", "r²SCAN": {"guest_to_neighbours_A": {"N": [1.2]}, "largest_move_of_the_host_A": 1.12, "guest_Bader_charge_e": 0.46, "guest_Hirshfeld_moment_muB": 0.27, "change_in_work_function_eV": -0.77}, "PBEsol": {"guest_Hirshfeld_moment_muB": 0.22}, "RPBE": {"guest_Hirshfeld_moment_muB": 0.24}, "at_this_coverage": {"r²SCAN": {"J_m2": 0.12, "percent_of_the_clean_work": 4.8}}}, "notes_on_the_results": {"doubts": ["In r²SCAN, on the faces, the cell without the guest is magnetic, which may be an artefact.", "So its faces are metastable, and the value of a guest that disturbs them is unsure by up to about 0.7 eV.", "The bare Si3N4 is rough and soft. "]}}, "structure": {"about": "The lowest form at the interface, relaxed in r²SCAN, in Å, from the guest outwards. The interface is normal to z.", "cell": [[13.437, 0.0, 0.0], [-6.718, 11.637, 0.0], [0.0, 0.0, 22.73]], "atoms": "C 0.00 0.00 0.00; N -0.01 -0.64 1.17; Rh 1.39 0.84 -1.07; Rh -1.37 0.91 -1.04; Rh -0.11 -1.55 -1.27; Si 0.57 -2.33 0.86; Si -0.69 0.27 2.45; N 0.00 1.84 2.26; Si 3.00 -0.33 0.84; N 2.34 -2.00 0.90; Rh 2.61 -1.55 -1.20; Rh -2.76 -1.40 -1.03; N -2.41 0.32 2.36; N 2.50 0.46 2.30; Si -3.31 0.27 0.88; Rh 0.07 3.28 -1.15; Si 1.75 2.04 2.24; Rh -1.38 -0.57 -3.33; Rh 1.35 -0.61 -3.36; Rh 0.02 1.72 -3.32; N 2.26 3.00 0.94; N -0.02 -3.13 2.29; N -0.22 -0.67 3.82; N -2.18 3.20 0.95; Si -1.09 3.22 2.24; Rh -1.44 -3.75 -0.98; Rh 1.25 -3.85 -0.96; Rh 2.68 3.11 -1.09; Rh 4.06 0.88 -1.04; Rh -2.51 3.30 -1.10; Rh -4.06 1.10 -1.18; Si 0.48 -2.28 3.74; Rh 0.03 -2.99 -3.34; N -4.35 -1.12 0.84; Rh 2.74 1.69 -3.30; Rh -2.67 1.77 -3.33; Si 2.96 -0.46 3.71; N 2.23 -2.08 3.69; N 4.72 -0.57 0.82; N -4.45 1.65 0.92; Si 3.36 -3.49 0.85; Si -3.45 0.36 3.76; N -2.10 -4.59 0.82; Rh -2.65 -2.90 -3.33; Si -1.05 -4.57 2.21; N -0.08 4.65 2.30; N 2.25 2.84 3.73; Si -3.87 3.37 0.90; Rh -4.04 -0.57 -3.29; Rh 2.71 -2.97 -3.38; Rh 4.04 -0.63 -3.30; Si -0.72 0.18 5.23; N -2.03 3.23 3.72; Rh -1.29 4.09 -3.28; Rh 1.39 4.03 -3.30; N 2.26 -4.85 0.81; N -0.01 1.79 5.17; Rh 0.00 0.18 -5.51; Si 3.28 4.36 0.91; Si 0.35 5.51 0.87; Rh -4.06 -3.65 -1.29; Rh -5.37 -1.33 -0.98; Rh 5.37 -1.40 -0.98; Rh 4.12 -3.72 -1.28; N 2.48 0.37 5.17; N -2.47 0.35 5.20; Si -4.96 -1.91 2.25; Si 1.75 1.98 5.15; Si -3.82 -4.30 0.86; Rh -1.26 5.61 -1.04; Rh 1.52 5.57 -1.16; N -4.47 -1.06 3.72; N 4.28 -3.49 2.32; N -4.27 -3.50 2.32; N 4.70 -0.66 3.70; N -0.01 -3.13 5.16; Rh 1.35 -2.13 -5.50; Rh -1.33 -2.14 -5.51; Si 3.27 -3.50 3.73; N -4.48 1.79 3.71; Rh -2.69 0.19 -5.48; Rh 2.71 0.18 -5.49; Si -1.04 3.21 5.15; Si 5.70 -0.66 2.24; N 2.12 5.73 0.92; N -2.01 -4.53 3.69; Rh -1.32 2.52 -5.50; Rh 1.37 2.50 -5.50; Si -3.78 3.40 3.73; Rh -1.33 -5.25 -3.31; Rh 1.37 -5.27 -3.31; Si 1.72 -5.76 2.22; Rh -5.39 3.43 -0.97; Si -6.23 1.52 0.85; N -4.34 4.26 2.31; Si 3.28 4.25 3.73; Rh -4.01 4.07 -3.19; N 2.24 -4.93 3.69; Rh 5.37 1.74 -3.33; Rh 4.06 4.05 -3.19; Rh -5.38 1.76 -3.37; Si 0.48 5.49 3.72; N -0.24 -0.70 6.63; Si -3.77 -4.37 3.73; Rh -6.73 0.91 -1.27; N -0.02 4.64 5.16; Si -1.04 -4.56 5.13; Rh -3.95 5.66 -0.93; Rh 5.43 -2.90 -3.33; Si 0.50 -2.30 6.61; Rh 0.03 -4.47 -5.48; N 2.24 5.66 3.70; Rh -4.01 -2.15 -5.50; N -6.71 0.73 2.32; Rh 4.05 -2.13 -5.51; Si 2.95 -0.50 6.61; Rh -4.00 2.53 -5.50; Rh 4.04 2.53 -5.51; N 2.24 -2.10 6.63; Rh 0.02 4.85 -5.47; N 6.73 -2.07 2.20; Si 6.00 -3.66 2.26; Si -4.97 -1.91 5.15; Si -6.23 1.61 3.73; Rh 4.05 -5.28 -3.33; Si -3.45 0.36 6.64; N 2.26 2.80 6.60; Rh 6.74 -0.64 -3.33; N -4.24 -3.51 5.18; N 4.25 -3.53 5.17; Rh -2.66 -4.46 -5.51; N -6.87 3.14 0.83; N -2.02 3.22 6.59; Rh 2.70 -4.49 -5.52; Rh -5.36 0.18 -5.50; Si 5.68 -0.68 5.14; Rh 5.40 0.20 -5.50; Rh 6.75 -3.69 -1.01; Rh 2.70 4.81 -5.47; Rh -2.67 4.82 -5.48; Rh -1.35 0.96 -7.67; Rh 1.36 0.97 -7.66; Rh 0.02 -1.33 -7.78; N 6.44 -4.53 0.85; N 4.26 4.23 5.17; Si 1.75 -5.78 5.14; N -4.25 4.25 5.17; N -4.47 -1.07 6.60; Si -0.72 0.17 8.05; N 4.70 -0.67 6.59; Si 3.28 -3.52 6.63; N -4.49 1.78 6.64; Rh -2.68 -1.37 -7.67; Rh 2.69 -1.34 -7.68; N -2.02 -4.54 6.58; N 0.00 1.77 8.06; Si -3.77 3.39 6.61; Rh 0.01 3.31 -7.66; N 2.46 0.34 8.07; Si 1.75 1.95 8.03; N -2.46 0.35 8.07; N -6.95 3.21 3.69; Si 3.28 4.24 6.61; Rh -6.71 4.05 -3.30; N -6.73 0.76 5.17; N 2.26 -4.95 6.58; Rh 1.33 -3.65 -7.64; Si 0.49 5.46 6.62; N 0.00 -3.15 8.04; Rh -1.35 -3.67 -7.70; Rh -8.01 3.20 -0.95; Si -1.03 3.19 8.02; Rh -4.00 0.97 -7.67; N 6.72 -2.10 5.15; Rh 4.06 0.97 -7.66; Si -7.40 4.07 2.22; Si 6.01 -3.70 5.15; N 6.49 -4.54 3.71; Si -3.77 -4.37 6.63; Rh -6.71 5.58 -1.18; Rh -2.66 3.28 -7.77; Rh 2.67 3.30 -7.77; Rh 5.38 -4.47 -5.50; N 2.24 5.66 6.63; Rh 6.73 -2.14 -5.58; Rh -5.35 4.82 -5.45; Rh -6.72 2.53 -5.52; N -6.72 5.68 2.13; Rh 6.77 -5.24 -3.28; Rh 8.04 -2.90 -3.33; Si -6.23 1.58 6.63; Si -1.04 -4.57 8.02; N 0.01 4.61 8.06; Rh -4.01 -3.70 -7.67; Rh 4.03 -3.69 -7.67; N -0.20 -0.72 9.44; Rh -5.33 -1.37 -7.71; Rh 5.38 -1.32 -7.71; Rh 1.35 5.60 -7.66; Rh -1.34 5.63 -7.65; Si -4.97 -1.91 8.04; N -4.24 -3.51 8.08; Si 0.52 -2.32 9.50; N 4.27 -3.55 8.07; Si 5.67 -0.70 8.03; Rh -5.31 3.30 -7.64; Si -7.43 4.05 5.14; Rh 0.00 1.76 -9.78; Rh -1.34 -0.66 -9.84; Si 2.92 -0.53 9.54; N 4.26 4.22 8.04; N -4.25 4.23 8.04; Si 1.75 -5.80 8.02; N -6.96 3.18 6.58; N 2.26 -2.14 9.61; N 2.26 2.82 9.44; Si -3.43 0.38 9.54; Rh 1.36 -0.54 -10.06; N -2.04 3.18 9.44; N -6.72 5.66 5.12; Rh -6.70 0.99 -7.67; N 6.48 -4.57 6.59; Rh 0.03 -2.89 -9.92; Rh -3.99 5.63 -7.70; N -9.13 4.29 2.31; Rh 2.78 1.81 -9.84; N -4.48 -1.01 9.44; Rh 2.63 -2.85 -9.80; N -6.74 0.73 8.07; N 4.64 -0.74 9.44; Rh -2.67 1.74 -10.06; N -2.05 -4.58 9.43; N 6.72 -2.11 8.06; Si 6.02 -3.73 8.04; Si 3.31 -3.56 9.56; Rh 8.07 -4.47 -5.50; N -4.50 1.76 9.61; Rh -4.00 -0.62 -9.97; Si -3.79 3.36 9.50; Rh -1.42 4.13 -9.84; Rh 4.06 -0.52 -9.97; Rh -9.26 5.53 -0.96; Rh 6.70 -3.71 -7.71; Rh -2.74 -2.99 -10.09; N 2.26 -4.93 9.43; Rh -8.07 4.84 -5.46; Si -0.66 0.12 10.87; Si 3.29 4.25 9.50; Rh 1.32 4.08 -10.06; N 0.00 1.76 10.83; Si 0.53 5.43 9.54; Rh 1.34 -5.19 -9.74; Rh -1.36 -5.24 -9.74; Si -3.76 -4.36 9.56; Si 1.76 2.00 10.87; N 2.36 0.34 10.96; N -2.40 0.43 10.96; N -0.06 -3.20 10.82; Rh -5.31 1.79 -9.80; Rh 9.46 -5.24 -3.36; Si -1.08 3.15 10.87; N 2.26 5.67 9.61; Rh -4.03 4.06 -9.92; Rh 4.02 4.10 -9.92; Rh 5.24 -2.84 -9.81; Si -6.25 1.55 9.56; Rh -6.71 5.62 -7.59; Rh -8.07 3.28 -7.70; Rh 5.49 1.76 -10.09; Si -7.43 4.03 8.02; Si -1.05 -4.56 10.84; N 0.05 4.51 10.96; N -6.72 5.64 8.03; Rh 6.84 -0.47 -9.81; Rh 3.98 -5.12 -10.09; Si -4.92 -1.79 10.91; N -6.91 3.15 9.43; N -4.09 -3.34 10.96; Si 5.54 -0.73 10.91; N 4.36 -3.78 10.96; N 6.57 -4.61 9.44; N -4.26 4.29 10.82; Si 1.78 -5.80 10.84; Rh -6.69 4.08 -9.74; N 6.72 -2.12 10.82; N -6.97 0.76 10.96; Rh 8.09 -3.04 -9.81; Si 6.11 -3.84 10.91; Rh 6.67 -5.22 -9.97; Rh -9.42 5.58 -7.64; Si -7.43 4.01 10.84; N -6.71 5.64 10.74; Rh 9.40 -5.29 -9.80; N -9.11 4.18 10.82"}, "run_times": ["relaxations with the learned potential PET-MAD, which propose the guest's sites, 4 runs (108 to 293 atoms): 63 to 2,387 s each on 16 vCPUs (AMD EPYC, Intel Xeon).", "r²SCAN relaxation, 3 runs (108 to 109 atoms): 135 to 249 s each on 8 vCPUs (AMD EPYC).", "r²SCAN single point, with a search for lower electronic states, in the DFT code, 11 runs (108 to 294 atoms): 35 to 326 s each on one H200.", "r²SCAN single point, with a search for lower electronic states, in the DFT code, 2 runs (108 to 109 atoms): 438 to 549 s each on 16 vCPUs (AMD EPYC, Intel Xeon).", "PBEsol stresses of the perfect crystal, for its lattice, in the DFT code (1 atoms): 6 s on 16 vCPUs (AMD EPYC).", "PBEsol single point, with a search for lower electronic states, in the DFT code, 6 runs (109 to 294 atoms): 21 to 88 s each on one H200.", "PBEsol single point, with a search for lower electronic states, in the DFT code, 2 runs (108 to 294 atoms): 25 to 84 s each on one H100.", "RPBE stresses of the perfect crystal, for its lattice, in the DFT code (1 atoms): 5 s on 16 vCPUs (AMD EPYC).", "RPBE single point, with a search for lower electronic states, in the DFT code, 7 runs (108 to 294 atoms): 24 to 97 s each on one H200.", "r²SCAN relaxation, 2 runs (293 atoms): 298 to 489 s each on 16 vCPUs (AMD EPYC).", "r²SCAN relaxation, 13 runs (293 to 294 atoms): 16 to 37 s each on one H200.", "r²SCAN relaxation, 2 runs (293 to 294 atoms): 40 to 71 s each on one H100.", "r²SCAN single point, with a search for lower electronic states, in the DFT code (294 atoms): 394 s on one H100.", "RPBE single point, with a search for lower electronic states, in the DFT code (294 atoms): 101 s on one H100."]}